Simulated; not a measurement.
{"formula": "BaScIO6", "space_group": "P312", "property": "band gap", "method": {"name": "HSE06, without phonons or spin–orbit coupling, but for the values that name the coupling", "program": "dft", "known_error": "In our tests on crystals other than halides to which it gave 4 to 6 eV, HSE06 missed 14 measured band gaps by 0.4 eV on average, nearly always too narrow, and 28 edges of absorption by as much, either way."}, "notes": ["The change that spin–orbit coupling makes to the gap is from HSE06 made self-consistent with it."], "values": {"band_gap_eV": 4.37, "gap_type": "direct", "valence_top_at": "Γ", "conduction_bottom_at": "Γ", "least_direct_gap_eV": 4.37, "band_gap_with_spin_orbit_eV": 4.37, "least_direct_gap_with_spin_orbit_eV": 4.37}, "structure": {"cell": {"a": 5.383, "c": 5.669}, "sites": [["Ba", "1a", 0, 0, 0], ["Sc", "1d", "1/3", "2/3", 0.5], ["I", "1f", "2/3", "1/3", 0.5], ["O", "6l", 0.3979, 0.031, 0.6908]], "relaxed_in": "r²SCAN", "starting_structure": "a calculated one, made by putting other elements into a structure from the Materials Project or the Crystallography Open Database and relaxing it with the learned potential PET-OMat"}, "ground_state": {"method": "r²SCAN", "program": "dft", "energy_above_hull_meV_per_atom": 0, "band_gap_eV": 3.18, "band_gap_with_spin_orbit_eV": 3.18, "magnetic_order": "none"}, "run_times": {"this_property": ["HSE06 single point with band energies (9 atoms, 4×4×4 k-mesh, bands at 1 k-point): 12 s on 16 vCPUs (Intel Xeon).", "HSE06 single point (9 atoms, 3×3×3 k-mesh): 5 s on 16 vCPUs (AMD EPYC).", "HSE06+SOC single point (9 atoms, 3×3×3 k-mesh): 36 s on 16 vCPUs (AMD EPYC).", "Together these used 14 vCPU-minutes."]}}